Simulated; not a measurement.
{"formula": "Ba5Ru2O9Cl2", "space_group": "P6_3/mmc", "property": "orbital make-up of the electronic states", "method": {"name": "r²SCAN, with Löwdin's projections of the states", "program": "our DFT code", "known_error": "In our tests on 61 crystals, our DFT code and VASP agreed within 0.05 eV on a centre and 1 point on a share nine times in ten, but another choice of orbitals often changes a share by 10 to 60% of itself, and typically moves a centre by 0.1 eV, or by 0.3 for an early metal's d and 0.7 for a metal's p."}, "notes": ["Our DFT code projects the states on free atoms' orbitals, made orthogonal by Löwdin's method, and our own script averages over energy, so counts and shares are approximate.", "A shell's centre is the mean energy of the middle 80% of its filled states, over all its element's atoms, and its marks are the means around their 10% and 90% points. Its count includes its share of the bonds, so a formally empty shell has one too.", "What a shell has below the lowest energy that is counted, as in the 2s bands of N, O and F, is left out, so its count can be short.", "Energies are from the valence-band top, and states are counted down to −12 eV, or −17 for Ba 5p. A shell may have gaps between its marks, so its centre is a mean and needn't be a level. Weight in a distant band can pull a mark far out, and the centre too.", "The shares of the highest filled and the lowest empty state are means over any states that are degenerate with them. Those within 0.3 eV can differ, since a flatter band nearby can outweigh that state.", "The rest of the states lies in shells that aren't named, such as most elements' outer s, or in no orbital, as between the atoms. Most metals' empty p shells aren't projected on, so their neighbours' counts and shares take in part of that weight.", "The empty d shell of Ba is projected on for the shares, and not for the counts.", "The d shell of Ba is wide enough to take in part of the neighbours' states, so its weight in the filled states can be too high.", "These states are calculated without spin–orbit coupling, which would split Ba 5p.", "The remaining notes are on the crystal's structure and ground state.", "A non-collinear magnetic order, of which none was calculated, may be lower.", "r²SCAN can choose the wrong magnetic order, or give one to a crystal that really has none."], "caution": "The crystal's structure or ground state is in some doubt; see the notes after the results.", "structure": {"cell": {"a": 5.833, "c": 25.083}, "sites": [["Ba", "2c", "1/3", "2/3", 0.25], ["Ba", "4f", "1/3", "2/3", 0.0828], ["Ba", "4f", "1/3", "2/3", 0.6709], ["Ru", "4e", 0, 0, 0.1941], ["O", "6h", 0.8491, 0.6982, 0.25], ["O", "12k", 0.1599, 0.3198, 0.1562], ["Cl", "4f", "1/3", "2/3", 0.5458]], "relaxed_in": "r²SCAN", "starting_structure": "a measured one from the Crystallography Open Database"}, "values": {"filled_shells": {"Ba 5p": {"electrons_per_atom": 5.9, "centre_eV": -11.63, "lower_mark_eV": -12.1, "upper_mark_eV": -10.5}, "Ru 4d": {"electrons_per_atom": 5.6, "centre_eV": -4.06, "lower_mark_eV": -5.6, "upper_mark_eV": -0.1}, "O 2p": {"electrons_per_atom": 5.1, "centre_eV": -2.65, "lower_mark_eV": -5.2, "upper_mark_eV": -0.8}, "Cl 3p": {"electrons_per_atom": 5.8, "centre_eV": -3.17, "lower_mark_eV": -3.5, "upper_mark_eV": -2.8}}, "shares_within_0.3_eV_of_the_valence_band_top_percent": {"O 2p": 51, "Ru 4d": 40, "Ba 5d": 5, "the rest": 3}, "shares_within_0.3_eV_of_the_conduction_band_bottom_percent": {"Ru 4d": 59, "O 2p": 31, "Ba 5d": 7, "the rest": 3}, "shares_of_the_highest_filled_state_percent": {"O 2p": 53, "Ru 4d": 40, "Ba 5d": 4, "the rest": 3}, "shares_of_the_lowest_empty_state_percent": {"Ru 4d": 61, "O 2p": 26, "Ba 5d": 9, "the rest": 4}}, "ground_state": {"method": "r²SCAN", "program": "our DFT code", "energy_above_hull_meV_per_atom": 0, "magnetic_order": "antiferromagnetic"}, "notes_on_the_results": {"notes": ["The highest energy at which Ba 5p holds most of the states is −11.02 eV, and the next band begins 5.25 eV above that.", "The remaining notes are on the crystal's structure and ground state.", "Without a U, the gap in r²SCAN of a compound with moments on an open d shell can be several times too narrow.", "The ground state leaves out spin–orbit coupling, which is strong on Ru, and can change or remove the moments, and with them the order and any gap."]}, "run_times": {"this_property": ["Our DFT code, r²SCAN single point with density of states, 2 runs (72 atoms, 45 k-points, 180-point k-mesh for the density of states, spin-polarised): 17 to 18 min each on 16 vCPUs (AMD EPYC).", "Of these, the runs added for the analysis of the shells (methods run: r²SCAN) used 4.8 vCPU-hours.", "Of these, the runs added for the analysis of the band edges (methods run: r²SCAN) used 4.6 vCPU-hours.", "A calculation may also rest on runs that weren't added for it."]}}